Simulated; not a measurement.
{"formula": "BaIn2Sn", "space_group": "P2_1/m", "property": "optical response and colour of a metal", "method": {"name": "r²SCAN", "program": "dft", "known_error": "In our tests on 21 metals, its reflectance near 633 nm missed the measured one by 4 percentage points in the median, but by 19 to 28 in copper, TiN and AuAl₂, and in an earlier test by 38 in VN."}, "notes": ["The spectrum is that of independent particles, without local fields or spin–orbit coupling. The free electrons' damping isn't calculated, but taken as 0.1 eV. The transitions between bands are smeared by 0.1 eV, and their lifetimes, which would smooth peaks and dips, are left out.", "A reflectance is a flat surface's at normal incidence, and the colour is that of its mirror reflection in daylight. They and ε are means over polarisations. The film is free-standing and has that mean ε, and the sunlight is AM1.5G. The sphere is far smaller than the wavelength, and a value for a range is a mean over photon energy.", "The lowest plasmon is taken as the first energy at which ε₁ rises through zero with an ε₂ under 2, or under 5 if that zero is sharp. The strongest peak of energy loss can lie far higher. Over 8 eV ε₁ often grazes zero, so the plasmon can be many eV wide, and another zero could have counted. Its energy hasn't been tested against measurement."], "structure": {"cell": {"a": 5.368, "b": 4.927, "c": 10.312, "beta": 103.97}, "sites": [["Ba", "2e", 0.1018, 0.25, 0.215], ["In", "2e", 0.5469, 0.25, 0.9422], ["In", "2e", 0.7476, 0.25, 0.5103], ["Sn", "2e", 0.3207, 0.25, 0.6578]], "relaxed_in": "r²SCAN", "starting_structure": "a calculated one from the Alexandria database"}, "values": {"unscreened_plasma_energy_of_free_electrons_eV": 2.83, "least_unscreened_plasma_energy_over_polarisations_eV": 1.63, "polarisation_of_plasmon_and_onset": "in the direction in which the crystal conducts best", "lowest_plasmon_eV": 10.45, "interband_onset_eV": null, "reflectance_percent": {"450 nm": 56, "550 nm": 54, "633 nm": 54, "650 nm": 54}, "permittivity_at_633_nm": {"ε1": 2.6, "ε2": 24}, "interband_ε2": {"0.5 eV": 37, "0.75 eV": 31, "1 eV": 28, "1.25 eV": 23, "1.5 eV": 21, "2 eV": 23, "3 eV": 15, "5 eV": 4.7}, "colour_CIELAB": {"L*": 79, "a*": 1, "b*": -1, "C*": 1}, "sunlight_absorbed_by_an_opaque_piece_percent": 44, "daylight_through_a_10_nm_film_percent": 20, "width_of_hyperbolic_range_eV": 0.0, "absorption_of_a_small_sphere_in_water_um2_per_um3": {"400 to 700 nm": 14, "700 to 1350 nm": 5.2}, "mean_interband_ε2_from_800_to_2500_nm": 27}, "ground_state": {"method": "r²SCAN", "program": "dft", "energy_above_hull_meV_per_atom": 55, "magnetic_order": "none"}, "notes_on_the_results": {"notes": ["The free electrons' plasma energy is 2.83 eV (3.3 at 5° from a, 3.2 along b and 1.6 nearly perpendicular to the ab plane). The plasmon is given for light polarised in the direction in which the crystal conducts best. That polarisation's ε₁ first rises through zero at 1.56 eV, but with an ε₂ of 17 that is too damped to count as a plasmon. The lowest zero that is sharp, or has little loss, is the plasmon at 10.45 eV.", "For light polarised in the direction in which the crystal conducts best, the ε₂ of the transitions between bands is already over 1 at 0.3 eV, the lowest energy that is looked at, so no onset is given. A clear window, in which it stays under 1 just above the plasmon, is looked for only where the plasmon lies under 5 eV.", "At 633 nm, depending on the polarisation, the reflectance runs from 49 to 59%, a contrast of 9 points by the unrounded values.", "The absorption of a small sphere of it in water has no strong, clear peak between 0.5 and 5 eV, but rises to 103 μm² per μm³ by 5 eV. The sphere's plasmon needs ε₁ near −3.5 and a small ε₂.", "From 0.3 eV, the lowest energy that is looked at, to 1.56 eV, ε₁ is negative for one polarisation and positive for another, and that is the widest of several such stretches. But to count as hyperbolic it has to be larger in size than ε₂ in both, and no such range is 0.05 eV wide. Within that stretch it comes nearest at 0.33 eV, where ε is −55 + 75i along b and 19 + 25i nearly perpendicular to the ab plane."]}, "run_times": {"this_property": ["r²SCAN single point with independent-particle optics (8 atoms, 252 k-points, 126-point k-mesh for the optics, 132 bands, k·p interpolation between the k-points): 2.0 min on 4 vCPUs (AMD EPYC)."]}}